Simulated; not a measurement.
{"formula": "Pt3Bi2Se2", "space_group": "I2_13", "property": "optical response and colour of a metal", "method": {"name": "r²SCAN", "program": "dft", "known_error": "In our tests on 21 metals, its reflectance near 633 nm missed the measured one by 4 percentage points in the median, but by 19 to 28 in copper, TiN and AuAl₂, and in an earlier test by 38 in VN."}, "notes": ["The spectrum is that of independent particles, without local fields or spin–orbit coupling. The free electrons' damping isn't calculated, but taken as 0.1 eV. The transitions between bands are smeared by 0.1 eV, and their lifetimes, which would smooth peaks and dips, are left out.", "A reflectance is a flat surface's at normal incidence, and the colour is that of its mirror reflection in daylight. They and ε are means over polarisations. The film is free-standing and has that mean ε, and the sunlight is AM1.5G. The sphere is far smaller than the wavelength, and a value for a range is a mean over photon energy.", "The lowest plasmon is taken as the first energy at which ε₁ rises through zero with an ε₂ under 2, or under 5 if that zero is sharp. The strongest peak of energy loss can lie far higher. Over 8 eV ε₁ often grazes zero, so the plasmon can be many eV wide, and another zero could have counted. Its energy hasn't been tested against measurement."], "values": {"unscreened_plasma_energy_of_free_electrons_eV": 3.18, "lowest_plasmon_eV": 18.71, "interband_onset_eV": null, "reflectance_percent": {"450 nm": 46, "550 nm": 51, "633 nm": 49, "650 nm": 49}, "permittivity_at_633_nm": {"ε1": 3.3, "ε2": 18}, "interband_ε2": {"0.5 eV": 48, "0.75 eV": 36, "1 eV": 38, "1.25 eV": 25, "1.5 eV": 23, "2 eV": 18, "3 eV": 14, "5 eV": 7.8}, "colour_CIELAB": {"L*": 76, "a*": -1, "b*": 3, "C*": 3}, "sunlight_absorbed_by_an_opaque_piece_percent": 47, "daylight_through_a_10_nm_film_percent": 26, "absorption_of_a_small_sphere_in_water_um2_per_um3": {"400 to 700 nm": 15, "700 to 1350 nm": 5.6}, "mean_interband_ε2_from_800_to_2500_nm": 33}, "structure": {"cell": {"a": 8.608}, "sites": [["Pt", "12b", 0.2969, 0, 0.25], ["Bi", "8a", 0.0173, 0.0173, 0.0173], ["Se", "8a", 0.2821, 0.2821, 0.2821]], "relaxed_in": "r²SCAN", "starting_structure": "a calculated one from the Materials Project"}, "ground_state": {"method": "r²SCAN", "program": "dft", "energy_above_hull_meV_per_atom": 22, "magnetic_order": "none"}, "notes_on_the_results": {"notes": ["The mean ε₁ first rises through zero at 0.55 eV, but with an ε₂ of 51 that is too damped to count as a plasmon. The lowest zero that is sharp, or has little loss, is the plasmon at 18.71 eV.", "Up to 8 eV, the mean ε₂ of the transitions between bands has a local peak of 49 at 0.5 eV. It is already over 1 at 0.3 eV, the lowest energy that is looked at, so no onset is given. A clear window, in which it stays under 1 just above the plasmon, is looked for only where the plasmon lies under 5 eV.", "The absorption of a small sphere of it in water has no strong, clear peak between 0.5 and 5 eV, but rises to 59 μm² per μm³ by 5 eV. The sphere's plasmon needs ε₁ near −3.5 and a small ε₂."]}, "run_times": {"this_property": ["r²SCAN single point with independent-particle optics (14 atoms, 6×6×6 k-mesh, 120 empty bands): 24 min on 4 vCPUs (AMD EPYC)."]}}